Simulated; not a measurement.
{"material": "amorphous SiO₂/largely crystalline HfO₂ with an oxide layer of 75% Lu and 25% Gd", "family": "dipole layers between amorphous silica and largely crystalline hafnia", "design": {"dopant": "Lu", "codopant": "Gd", "share": 25}, "added_cations_1e14_per_cm2": {"Gd": 1.81, "Lu": 5.44}, "method": "Learned potentials made this structure. NEP89 quenched the two films, and PET-MAD relaxed them, and then, with every mass set to 25 u, melted the middle of the stack at 5000 K, held it at 3200 K for 4.5 ps, cooled it to 1400 K in 9 ps and then to 100 K, and relaxed it. r²SCAN in VASP at 420 eV (PAW, Γ point, dipole correction) then relaxed it for up to 12 steps, towards 0.12 eV/Å. Atoms tagged 0 stayed where the potentials put them, and those tagged 2 moved as one body. A threshold shift is the vacuum step of a blank, which is the same stack with a layer of HfO₂, less this stack's. The learned potential is poor for open 4f shells, so it melted Y in place of Gd, and only the DFT relaxation tells the two apart. There Gd is trivalent, with its 4f electrons held in the core, so their levels are left out of the gap. Our DFT code has no PAW file of Eu, Gd or Yb with 4f in the core, so VASP calculated these cells. The undoped ones are our DFT code's.", "check_against_measurements": "This method missed its check: for six elements, differences between mean shifts were 0.32 V off, where 0.25 was allowed and predicting no change gives 0.44. That supports a large change's direction, and not its size. The other quantities are unchecked. Measured with Gd alone, in other stacks: about −0.35 V from a cap of unknown dose, though +0.11 V without the gate's silicon overlayer (Caraveo-Frescas et al., Applied Physics Letters, 2012). No measured shift was compared for Lu.", "limits": "There is no silicon channel, gate metal or fixed charge, and the layer was put at the interface by hand. The potentials have no explicit long-range electrostatics. PET-MAD's energies favour large dipoles more than r²SCAN's do, so it probably exaggerates differences between layers. The slab's free faces can set its gap. The melt's height is fixed by an assumed volume for each oxide, which the added thickness mostly repeats.", "note": "This is one small glass. Its step scatters from glass to glass by 0.6 to 1.2 V, depending on the layer, so only the mean of many is a prediction. A state's shares are of its weight inside VASP's PAW spheres, and another division would give other shares.", "zero_of_the_shifts": "The blank only adds HfO₂ to HfO₂, which should shift nothing, yet its vacuum step lies 0.26 ± 0.05 V from that of the stack with no layer, for an unknown cause. So the zero of these shifts is unsure by about that much, and those from the blank were mostly more negative than the measured ones.", "threshold_shift_of_all_cells_V": {"mean": -0.373, "standard_error": 0.072, "cells": 128, "mean_from_the_stack_with_no_layer": -0.108}, "r2SCAN": {"vacuum_step_hafnia_less_silica_eV": -1.291, "slab_gap_eV": 4.24, "highest_filled_state_shares": {"Si": 0.0, "O": 0.9, "Hf": 0.08, "Lu": 0.01, "Gd": 0.0}, "lowest_empty_state_shares": {"Si": 0.0, "O": 0.14, "Hf": 0.85, "Lu": 0.0, "Gd": 0.0}, "threshold_shift_V": -0.541, "largest_force_left_eV_per_angstrom": 0.11, "dopants": {"Gd": {"effective_coordination_number": 5.76, "oxygen_bond_angstrom": 2.312, "share_of_its_oxygens_on_Si": 0.6, "share_of_its_oxygens_on_Hf": 0.4}, "Lu": {"effective_coordination_number": 5.44, "oxygen_bond_angstrom": 2.211, "share_of_its_oxygens_on_Si": 0.57, "share_of_its_oxygens_on_Hf": 0.54}}, "Si_O_Si_bridges": 37, "oxygens_on_one_Si": 22, "O_O_bonds": 0}, "structure_from_the_learned_potentials": {"cell_angstrom": [10.5, 10.5, 29.0], "elements": "Si O O O O Si O Si O O O O O O O O Si O O O O Si Si O Si Si Si Si O O O O O O O O O Si O O O Si Si O O O Si O Si Si Si Si O O Si O O O O O O O Si Si O O Si Si O Si O O Hf O O O Hf O O Hf O Hf Hf Hf O O O Hf Hf Hf O O O O O O O O O O O Hf O Hf Hf O O O Hf Hf O Hf O Hf O O O O O Hf Hf O O O O O Hf O O O O Hf Hf O Hf O O O O O O O Hf Hf Lu O O O O O Gd Lu Lu Gd O O O O O Lu O Lu Lu O", "tags": "11111001100110100000000001110111011111111100100110011011011010110000000121211111112121121212121212212222112111111121222221222111221221112222122211111111111111111111", "positions_angstrom": [[2.708, 0.505, 11.084], [5.691, 4.223, 14.829], [8.428, 3.024, 10.679], [2.416, 7.396, 11.618], [4.052, 0.029, 10.372], [8.188, 0.898, 6.805], [1.486, 5.811, 5.156], [4.595, 10.138, 16.327], [2.511, 4.733, 12.032], [5.612, 6.841, 7.152], [10.018, 4.666, 8.415], [4.152, 5.637, 10.335], [0.501, 5.058, 17.69], [2.063, 1.444, 7.776], [8.956, 9.071, 10.327], [3.98, 1.221, 5.827], [5.26, 0.381, 6.398], [0.76, 6.857, 7.471], [5.217, 0.581, 7.998], [10.128, 4.132, 5.909], [8.543, 2.496, 7.131], [6.962, 6.324, 7.951], [1.515, 7.2, 6.065], [6.756, 0.891, 5.993], [4.861, 9.972, 9.107], [2.672, 5.986, 10.92], [9.862, 2.313, 10.676], [7.535, 3.459, 12.005], [9.312, 0.175, 5.83], [0.585, 7.922, 17.917], [6.544, 5.592, 9.347], [6.051, 6.525, 11.872], [3.102, 7.544, 6.279], [9.808, 1.067, 11.81], [3.404, 2.53, 19.665], [2.346, 10.387, 12.524], [6.286, 9.436, 9.714], [0.16, 5.27, 16.045], [1.473, 10.444, 10.097], [10.332, 1.682, 9.264], [6.105, 3.963, 11.376], [5.565, 7.094, 13.32], [1.259, 4.335, 5.869], [4.125, 8.691, 8.414], [1.584, 5.719, 9.741], [7.865, 5.227, 7.085], [2.407, 1.551, 6.146], [0.638, 8.662, 13.762], [7.465, 6.296, 18.952], [0.943, 5.465, 8.292], [9.067, 4.085, 7.164], [7.819, 9.15, 9.182], [7.547, 2.028, 12.89], [0.387, 9.993, 7.695], [8.799, 1.023, 13.177], [9.736, 4.028, 15.538], [1.448, 0.438, 5.45], [8.175, 4.552, 12.962], [0.554, 9.606, 19.833], [7.754, 7.709, 8.384], [0.426, 3.357, 11.275], [8.077, 10.421, 8.15], [5.713, 5.432, 10.726], [1.873, 3.225, 11.966], [0.643, 8.482, 5.512], [5.111, 9.277, 6.073], [0.287, 9.986, 6.072], [4.492, 8.036, 6.957], [2.027, 2.975, 5.412], [0.948, 0.635, 8.696], [1.867, 4.512, 7.372], [2.693, 2.128, 11.078], [8.326, 9.729, 22.306], [8.346, 9.383, 16.185], [4.445, 9.722, 23.792], [0.938, 3.437, 20.006], [9.975, 1.008, 19.672], [5.496, 3.707, 17.759], [9.88, 2.89, 18.213], [1.96, 6.327, 18.587], [3.38, 9.754, 20.145], [4.529, 8.017, 19.742], [0.491, 0.967, 23.403], [1.885, 9.697, 18.233], [7.211, 0.98, 22.022], [0.507, 6.301, 19.965], [3.419, 9.7, 15.286], [5.743, 0.975, 23.416], [5.555, 2.677, 16.009], [3.083, 6.213, 22.312], [6.226, 0.983, 18.112], [1.636, 9.715, 23.83], [8.019, 4.93, 18.289], [4.446, 6.216, 23.793], [1.318, 1.093, 18.794], [1.638, 6.212, 23.83], [3.031, 4.624, 18.157], [6.891, 6.228, 23.844], [1.641, 2.713, 23.829], [1.116, 2.395, 16.382], [4.496, 4.472, 21.828], [0.494, 7.965, 23.407], [4.492, 0.97, 21.831], [0.493, 4.465, 23.406], [1.708, 3.001, 18.241], [9.779, 1.325, 14.431], [4.448, 2.724, 23.785], [5.88, 6.308, 19.298], [9.595, 2.115, 16.316], [9.841, 8.031, 19.678], [8.84, 0.754, 17.959], [4.8, 0.896, 19.6], [3.612, 2.576, 15.582], [9.843, 4.479, 19.653], [9.738, 0.979, 21.819], [3.782, 0.233, 17.662], [9.743, 7.974, 21.823], [4.496, 7.964, 21.834], [9.696, 9.728, 23.777], [5.742, 4.475, 23.418], [8.329, 6.228, 22.312], [6.826, 7.033, 14.378], [7.214, 7.976, 22.026], [6.891, 2.726, 23.838], [6.888, 9.726, 23.835], [8.066, 7.708, 18.366], [4.597, 4.232, 19.51], [5.887, 9.44, 19.528], [1.965, 0.965, 22.015], [9.697, 6.223, 23.785], [8.682, 2.713, 20.264], [8.327, 2.729, 22.307], [3.082, 9.716, 22.313], [8.569, 9.775, 20.025], [7.383, 9.747, 18.021], [9.599, 6.468, 15.745], [9.74, 4.477, 21.822], [1.969, 7.963, 22.022], [7.213, 4.482, 22.027], [1.965, 4.464, 22.016], [1.017, 10.135, 16.482], [9.699, 2.725, 23.779], [5.744, 7.972, 23.42], [3.081, 2.716, 22.308], [10.247, 8.544, 15.737], [5.852, 2.684, 20.073], [1.956, 2.82, 13.504], [4.129, 6.474, 13.81], [5.203, 8.688, 13.274], [7.641, 2.729, 16.242], [2.049, 1.075, 14.926], [7.387, 2.761, 18.512], [7.791, 5.062, 14.908], [3.281, 4.497, 14.446], [1.628, 5.521, 15.421], [3.365, 6.199, 20.164], [8.419, 9.955, 13.228], [8.479, 6.25, 20.258], [5.586, 0.638, 15.428], [10.355, 9.371, 11.86], [3.174, 7.95, 18.216], [6.842, 9.284, 14.661], [2.908, 8.409, 13.466], [5.736, 9.035, 16.736]]}, "structure_after_r2SCAN": {"cell_angstrom": [10.5, 10.5, 29.0], "elements": "Si O O O O Si O Si O O O O O O O O Si O O O O Si Si O Si Si Si Si O O O O O O O O O Si O O O Si Si O O O Si O Si Si Si Si O O Si O O O O O O O Si Si O O Si Si O Si O O Hf O O O Hf O O Hf O Hf Hf Hf O O O Hf Hf Hf O O O O O O O O O O O Hf O Hf Hf O O O Hf Hf O Hf O Hf O O O O O Hf Hf O O O O O Hf O O O O Hf Hf O Hf O O O O O O O Hf Hf Lu O O O O O Gd Lu Lu Gd O O O O O Lu O Lu Lu O", "tags": "11111001100110100000000001110111011111111100100110011011011010110000000121211111112121121212121212212222112111111121222221222111221221112222122211111111111111111111", "positions_angstrom": [[2.705, 0.572, 11.044], [5.501, 4.249, 14.529], [8.336, 3.043, 10.529], [2.366, 7.483, 11.505], [4.04, 0.066, 10.345], [8.188, 0.898, 6.805], [1.486, 5.811, 5.156], [4.45, 10.215, 16.079], [2.466, 4.795, 11.94], [5.612, 6.841, 7.152], [10.018, 4.666, 8.415], [4.086, 5.689, 10.208], [0.293, 5.244, 17.4], [2.063, 1.444, 7.776], [8.962, 9.073, 10.274], [3.98, 1.221, 5.827], [5.26, 0.381, 6.398], [0.76, 6.857, 7.471], [5.217, 0.581, 7.998], [10.128, 4.132, 5.909], [8.543, 2.496, 7.131], [6.962, 6.324, 7.951], [1.515, 7.2, 6.065], [6.756, 0.891, 5.993], [4.861, 9.972, 9.107], [2.64, 6.056, 10.854], [9.783, 2.359, 10.544], [7.39, 3.424, 11.841], [9.312, 0.175, 5.83], [0.411, 8.107, 17.553], [6.531, 5.585, 9.323], [5.936, 6.468, 11.818], [3.102, 7.544, 6.279], [9.719, 1.086, 11.644], [3.227, 2.746, 19.287], [2.343, 10.48, 12.486], [6.284, 9.438, 9.716], [-0.034, 5.493, 15.762], [1.457, 10.457, 10.095], [10.313, 1.694, 9.174], [5.949, 3.901, 11.221], [5.408, 7.111, 13.211], [1.259, 4.335, 5.869], [4.125, 8.691, 8.414], [1.53, 5.745, 9.732], [7.865, 5.227, 7.085], [2.407, 1.551, 6.146], [0.578, 8.758, 13.603], [7.293, 6.496, 18.533], [0.943, 5.465, 8.292], [9.067, 4.085, 7.164], [7.804, 9.15, 9.16], [7.401, 1.968, 12.672], [0.387, 9.993, 7.695], [8.675, 1.003, 12.971], [9.618, 4.216, 15.217], [1.448, 0.438, 5.45], [7.992, 4.516, 12.818], [0.347, 9.807, 19.447], [7.754, 7.709, 8.384], [0.351, 3.418, 11.115], [8.077, 10.421, 8.15], [5.623, 5.407, 10.641], [1.792, 3.305, 11.819], [0.643, 8.482, 5.512], [5.111, 9.277, 6.073], [0.287, 9.986, 6.072], [4.492, 8.036, 6.957], [2.027, 2.975, 5.412], [0.948, 0.635, 8.696], [1.867, 4.512, 7.372], [2.646, 2.193, 10.971], [8.131, 9.939, 21.877], [8.16, 9.571, 15.926], [4.25, 9.932, 23.363], [0.715, 3.537, 19.67], [9.828, 1.25, 19.293], [5.327, 3.882, 17.379], [9.724, 3.089, 17.857], [1.796, 6.528, 18.188], [3.176, 9.941, 19.75], [4.367, 8.234, 19.326], [0.296, 1.178, 22.974], [1.708, 9.88, 17.91], [7.016, 1.19, 21.594], [0.352, 6.506, 19.587], [3.249, 9.683, 15.129], [5.547, 1.185, 22.988], [5.422, 2.707, 15.71], [2.888, 6.423, 21.883], [6.045, 1.215, 17.695], [1.441, 9.925, 23.401], [7.825, 5.13, 17.846], [4.25, 6.427, 23.365], [1.164, 1.279, 18.428], [1.442, 6.422, 23.402], [2.845, 4.816, 17.768], [6.695, 6.439, 23.415], [1.445, 2.924, 23.401], [0.971, 2.616, 16.055], [4.3, 4.683, 21.4], [0.298, 8.176, 22.978], [4.296, 1.18, 21.402], [0.297, 4.675, 22.977], [1.55, 3.174, 17.901], [9.642, 1.377, 14.206], [4.253, 2.935, 23.356], [5.707, 6.527, 18.891], [9.47, 2.311, 15.993], [9.674, 8.212, 19.289], [8.655, 0.998, 17.621], [4.629, 1.108, 19.223], [3.48, 2.601, 15.425], [9.693, 4.674, 19.27], [9.543, 1.19, 21.39], [3.62, 0.404, 17.355], [9.547, 8.184, 21.394], [4.3, 8.175, 21.405], [9.5, 9.939, 23.348], [5.547, 4.685, 22.99], [8.133, 6.439, 21.883], [6.647, 7.079, 14.286], [7.018, 8.187, 21.597], [6.696, 2.936, 23.41], [6.693, 9.936, 23.407], [7.896, 7.928, 18.017], [4.431, 4.425, 19.092], [5.692, 9.718, 19.217], [1.769, 1.175, 21.586], [9.501, 6.433, 23.356], [8.481, 2.933, 19.859], [8.131, 2.94, 21.879], [2.886, 9.926, 21.884], [8.384, 9.976, 19.634], [7.235, 9.979, 17.734], [9.376, 6.661, 15.476], [9.545, 4.687, 21.394], [1.774, 8.174, 21.593], [7.018, 4.692, 21.599], [1.77, 4.675, 21.588], [0.777, 10.334, 16.202], [9.504, 2.935, 23.35], [5.549, 8.182, 22.992], [2.886, 2.927, 21.879], [10.048, 8.721, 15.484], [5.672, 2.892, 19.68], [1.789, 2.907, 13.354], [3.96, 6.543, 13.708], [5.059, 8.705, 13.094], [7.511, 2.954, 15.894], [1.92, 1.113, 14.69], [7.222, 2.973, 18.137], [7.597, 5.092, 14.735], [3.086, 4.572, 14.37], [1.459, 5.838, 15.233], [3.192, 6.428, 19.748], [8.336, 9.931, 13.064], [8.306, 6.418, 19.841], [5.422, 0.664, 15.1], [10.362, 9.41, 11.718], [2.998, 8.152, 17.834], [6.687, 9.329, 14.429], [2.792, 8.432, 13.377], [5.583, 9.137, 16.541]]}, "run_times": ["melt and quench of 2 cells with the learned potential PET-MAD, 64 runs (164 atoms): 4,223 to 5,994 s each on 4 vCPUs (AMD EPYC).", "r²SCAN relaxation in VASP, 128 runs (164 atoms): 2,207 to 19,687 s each on 16 vCPUs (AMD EPYC, Intel Xeon).", "HSE06 single point in VASP, 4 runs (164 atoms): 1,446 to 2,193 s each on 16 vCPUs (AMD EPYC)."]}